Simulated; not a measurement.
{"formula": "GeTe", "space_group": "R3m", "property": "point defect", "of": {"defect": "Sn on Ge's site"}, "method": {"name": "HSE06 supercell at one k-point, with the atoms relaxed from where r²SCAN+rVV10 left them after a search in PBEsol, and corrected for its size, with r²SCAN+rVV10's changes of energy in a larger supercell of 100 atoms", "program": "VASP 6.6.1, with our DFT code for the band gap and the permittivities, and pydefect 0.10.1 for the correction", "known_error": "This sort of defect wasn't checked systematically, but donors' levels deeper than 0.1 eV were 0.3 eV from measured ones on average, and anion vacancies' 0.5 eV; those tests had no larger supercell and no relaxation in the hybrid. This method failed a later check on impurities in Ge, which was that check's only host with a gap under 1 eV. It missed 9 of 19 measured levels, and we allowed at most a fifth. With each missed one put at a band edge, it was off by 31% of the gap on average, and a guess of mid-gap by 24%. That leaves out 11 more, which it hadn't settled or hadn't been run for."}, "notes": ["Charges from +2 to −2 were calculated, in a supercell of 50 atoms whose images lie 10.8 Å apart. There, at one mean-value k-point, away from Γ, VASP relaxed 26 defect structures with PBEsol, and then, with r²SCAN+rVV10, the best at each charge that the defect held. A relaxation stops, often at its first step in the second functional, once it is predicted to gain under 4 meV more in the first or 8 meV in the second, and that gain is counted. One that runs out of steps may have up to 50 meV left. The size correction (after Kumagai and Oba) uses a static permittivity of 39 to 104 by axis.", "An electron that might trap itself beside it wasn't sought. Only the nearest neighbours are listed, so longer bonds may be left out.", "The remaining notes are on the crystal's structure and ground state.", "A real form can lie above another if it is made at high pressure or temperature. DFT can also misrank two forms, as r²SCAN puts rutile above anatase, and hcp Co above bcc.", "Without spin–orbit coupling, a narrow gap in r²SCAN+rVV10 of a compound of Sb, Te, Hg or Tl can be too wide as well as too narrow."], "caution": "The crystal's structure or ground state is in some doubt; see the notes after the results.", "values": {"host_band_gap_eV": 0.73, "stable_charges": [0], "transition_levels": []}, "structure": {"cell": {"a": 4.172, "c": 10.81}, "sites": [["Ge", "3a", 0, 0, 0], ["Te", "3a", 0, 0, 0.4677]], "relaxed_in": "r²SCAN+rVV10", "starting_structure": "a calculated one from the Materials Project"}, "ground_state": {"method": "r²SCAN+rVV10", "program": "our DFT code", "energy_above_hull_meV_per_atom": 24, "magnetic_order": "none"}, "notes_on_the_results": {"notes": ["VASP then relaxed the perfect cell and three of the defect's structures in HSE06, on the same lattice but without dispersion forces. The perfect cell's atoms moved by up to 0.01 Å, which gained 0.02 eV, and the defect's structures were given the same moves beforehand. The valence-band top is the perfect cell's highest level, moved by r²SCAN's step from its k-point to the true top, and the gap of 0.7 eV is HSE06's by our DFT code. These values leave out spin–orbit coupling, which narrows the ground state's gap by 0.08 eV.", "With r²SCAN+rVV10, VASP also relaxed the states that are stable or nearly so in a larger supercell, of 100 atoms whose images lie 14.0 Å apart, and corrected them likewise. That changed their energies by +0.05 eV at 0 and +0.10 eV at −1. HSE06 wasn't run in that cell, and its energies at those charges are given the same changes.", "The defect is neutral at every Fermi level, with no level found in the gap. No positive state was found to be stable in the gap. No negative state was found to be stable in the gap (though the crossing (0/−1) lies only 0.36 eV inside the conduction band).", "Counting from the valence-band top, the study from r²SCAN+rVV10's energies, in the same gap, has no level in the gap.", "At a charge of 0, it has 6 Te at 2.96 to 3.24 Å, where Ge had 6 Te at 2.80 to 3.24 Å.", "The defect's own relaxation in HSE06 gained 0.00 eV at 0, 0.02 eV at −1 and 0.02 eV at −2.", "The functionals r²SCAN+rVV10 and HSE06 agree that this defect stays neutral, with no donor or acceptor level. These results aren't independent: the hybrid starts from r²SCAN+rVV10's structures and spins and tries no other charge, and r²SCAN+rVV10 takes HSE06's band edges. The defect wasn't calculated in DD-RSH-CAM.", "Across a series of dopants on Ge's site in this crystal, r²SCAN+rVV10 and HSE06 agree on the trend of the levels that both give as values. Among 13 dopants, 33 pairs of those levels have the same charges and lie at least 5% of the gap apart in some functional, and both put 33 of these pairs in the same order. That leaves out any level that one of them doesn't settle, on which they may agree less. On whether a dopant can turn positive, negative, both or neither anywhere in the gap, they agree for 17 of the 21 whose stable charges both give. DD-RSH-CAM has too few of those levels to be compared.", "The remaining notes are on the crystal's structure and ground state.", "The crystal lies 24 meV per atom above another structure of this formula, one from Alexandria in space group R-3m, whose strongest bonds, judged by their lengths, form layers."]}, "run_times": {"this_property": ["Our DFT code, r²SCAN single point, 2 runs (2 atoms): 4 s (9×9×9 k-mesh) and 7 s (196 k-points) on 4 vCPUs (Intel Xeon).", "Our DFT code, r²SCAN single point with band energies, 4 runs (2 atoms): from 4 s (432 k-points, bands at 45 k-points) to 12 s (432 k-points, bands at 249 k-points) on 4 vCPUs, summing to 24 s.", "Our DFT code, HSE06 single point with band energies (2 atoms, 7×7×7 k-mesh, bands at 8 k-points): 24 s on 16 vCPUs (AMD EPYC).", "Our DFT code, r²SCAN DFPT Γ-point phonons, permittivity and Born charges with their ground state (2 atoms, 9×9×9 k-mesh, 18×18×18 k-mesh for the density and further k-points of its own for the field's response): 2.0 min on 4 vCPUs (AMD EPYC).", "pydefect, finite-size charge corrections, 28 runs: 1 to 5 s each on 4 vCPUs (AMD EPYC), summing to 79 s.", "Its runs, timed or not, include those on the perfect crystal, and the semilocal search for the defect's structures."]}}